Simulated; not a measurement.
{"formula": "KSnPS4", "space_group": "P2_1/c", "property": "point defect", "of": {"defect": "Sn on S's site", "site": ["S", "4e", 0.127, 0.0833, 0.9276]}, "method": {"name": "r²SCAN supercell at one k-point, searched from several starting structures in PBEsol, corrected for its size, and set against HSE06's band edges", "program": "VASP 6.6.1, with our DFT code for the band edges and the permittivity, and pydefect 0.10.1 for the correction", "known_error": "This sort of defect wasn't checked systematically, but donors' levels deeper than 0.1 eV were 0.4 eV from measured ones on average, and anion vacancies' 0.6 eV; formation energies were 0.5 eV off for Schottky and Frenkel pairs, nearly all in halides, and a like calculation of neutral oxygen vacancies was 0.8 eV off."}, "notes": ["The band edges are HSE06's, by our DFT code, 2.6 eV apart. Aligned by the mean electrostatic potential, HSE06's valence-band top lies 0.25 eV below r²SCAN's, and its conduction-band bottom 0.19 eV above r²SCAN's, whose gap is 2.12 eV with the supercell's settings. These values leave out spin–orbit coupling, which narrows the ground state's gap by 0.02 eV. Unless it is said below, a deep level stays put while those edges move, so its depth changes by that edge's shift.", "Only the nearest neighbours are listed, so longer bonds may be left out.", "The remaining notes are on the crystal's structure and ground state.", "The gap in r²SCAN is typically 20 to 30% too narrow, by our tests."], "caution": "Some of these results are doubtful; see the notes after them.", "structure": {"cell": {"a": 6.928, "b": 12.227, "c": 11.417, "beta": 128.96}, "sites": [["K", "4e", 0.1074, 0.1049, 0.3716], ["Sn", "4e", 0.299, 0.6285, 0.6148], ["P", "4e", 0.3437, 0.1621, 0.1336], ["S", "4e", 0.1293, 0.2354, 0.6458], ["S", "4e", 0.127, 0.0833, 0.9276], ["S", "4e", 0.3886, 0.75, 0.8494], ["S", "4e", 0.4911, 0.5466, 0.1963]], "relaxed_in": "r²SCAN", "starting_structure": "a measured one from the Crystallography Open Database"}, "values": {"stable_charges": null, "transition_levels": null, "formation_energy_with_fermi_level_at_valence_band_top_eV": null, "formation_energy_with_fermi_level_in_mid_gap_eV": null}, "ground_state": {"method": "r²SCAN", "program": "our DFT code", "energy_above_hull_meV_per_atom": 0, "magnetic_order": "none"}, "notes_on_the_results": {"notes": ["Charges from +4 to −2 were calculated, in a supercell of 56 atoms whose images lie 11.1 Å apart. There, at one mean-value k-point, away from Γ, VASP relaxed 22 defect structures with PBEsol, and then, with r²SCAN, the best at each charge that the defect held. A relaxation stops, often at its first step in the second functional, once it is predicted to gain under 4 meV more in the first or 8 meV in the second, and that gain is counted. One that runs out of steps may have up to 50 meV left. The size correction (after Kumagai and Oba) uses a static permittivity of 7 to 31 by axis. Of three sites it is on the one that is lowest at a charge of −2, by 0.82 and 1.28 eV in PBEsol. Its other charges were started only there, and on another site its levels may differ. Of the four sites that S has, only three were calculated.", "The defect's levels aren't settled, since at a charge of +4 the whole cell rearranged. Started from the same rearrangement, the perfect supercell gains nothing that matters in PBEsol, so the rearrangement is the defect's own, and reaches too far for this cell.", "The study goes on without counting those runs of the defect, so none of the numbers below is settled. That leaves no calculated state at a charge of +4, though one there may be stable. It may lie far lower, so any formation energy below may be far too high, and any charge beyond those that were calculated is a guess. As the Fermi level rises through the gap, the defect's charge goes from +3 to +2, then −1, then −2. (+3/+2) lies 0.21 eV above the valence-band top and 2.35 eV below the conduction-band bottom. (+2/−1) lies 1.30 eV above the valence-band top and 1.26 eV below the conduction-band bottom. It takes more than one electron at once, but there the charge +1 lies 0.02 eV higher and 0 lies 0.04 eV higher, so near that a negative U isn't shown. (−1/−2) lies 1.41 eV above the valence-band top and 1.14 eV below the conduction-band bottom.", "At a charge of −2, it has 1 P at 2.53 Å, 3 Sn at 2.92 to 2.95 Å and 1 K at 3.49 Å, where S had 1 P at 2.07 Å, 2 Sn at 2.73 to 3.08 Å and 1 K at 3.55 Å, and lies 0.7 Å off the site, and one Sn atom has moved 1.0 Å towards the defect's site. At a charge of −1, with one unpaired electron and 67% of the atoms' spin on two Sn, it has 1 P at 2.56 Å, 3 Sn at 3.03 to 3.08 Å and 1 K at 3.52 Å, where S had 1 P at 2.07 Å, 2 Sn at 2.73 to 3.08 Å and 1 K at 3.55 Å, and lies 0.8 Å off the site, and one Sn atom has moved 0.7 Å towards the defect's site. At a charge of +2, it has 3 S at 2.59 to 3.06 Å and 1 P at 2.74 Å, where S had 1 P at 2.07 Å and 1 Sn at 2.73 Å (of which 1 Sn is now 3.19 Å away), and lies 1.2 Å off the site, and one Sn atom has moved 1.6 Å away from the defect's site. At a charge of +3, with one unpaired electron and 60% of the atoms' spin on one P and two S, it has 3 S at 2.65 to 2.95 Å, 1 Sn at 2.90 Å and 1 P at 2.98 Å, where S had 1 P at 2.07 Å and 1 Sn at 2.73 Å, and lies 1.4 Å off the site, and one Sn atom has moved 1.6 Å away from the defect's site.", "Formation energy, not settled: 2.39 eV with the Fermi level in mid-gap (−0.37 eV at the valence-band top and 0.04 eV at the conduction-band bottom), under the conditions of growth that favour the defect most, with chemical potentials, counted from the elements at 0 K, of −0.42 eV for Sn and −0.56 eV for S, in equilibrium with elemental P, solid K₄P₂S₆ from the Materials Project and solid SnS from the Materials Project. Under the conditions that favour it least, it costs 0.77 eV more. Where the energy is below zero, the defect would form until it had moved the Fermi level.", "At a charge of 0 the defect can capture an electron from the conduction-band bottom, which frees 1.30 eV. Its luminescence isn't settled, since its levels aren't, so these numbers are only for information. The atoms then move, by 17.3 amu^½ Å in mass-weighted distance, and give 1.30 eV to phonons, which is more than that, so it gives off no light. Of that relaxation, 0.27 eV is the correction for the cell's size, mostly for the ions' polarisation beyond it. The motion and its forces are only those within the cell. By the forces that set off that motion, the phonons' mean energy is 12 meV, and so the Huang–Rhys factor is 107. The two states' parabolas cross 0.00 eV up, which is the classical barrier to capture without light. Any error in HSE06's gap passes into these energies. This capture is at the level (0/−1), 1.26 eV above the valence-band top and 1.30 eV below the conduction-band bottom. That isn't among the levels above, since the state at a charge of 0 misses being stable by 0.04 eV where it comes nearest. In that state, it has 1 P at 2.61 Å, 2 Sn at 2.90 to 3.21 Å, 1 S at 2.91 Å and 1 K at 3.45 Å, where S had 1 P at 2.07 Å, 2 Sn at 2.73 to 3.08 Å and 1 K at 3.55 Å, and lies 0.5 Å off the site, and one S atom has moved 0.9 Å towards the defect's site.", "At a charge of +4 and 0 at least one starting structure didn't settle, or rearranged the whole cell, and is left out. That near the valence-band top, and at so high a charge, (+3/+2) may not lie in the gap at all, given the error of the correction for the cell's size.", "These further numbers aren't settled. A state at a charge of +4 isn't counted, since the whole cell rearranged. If it is counted, then by r²SCAN's own states, at +4, +3, +2, +1, 0, −1 and −2, (+4/+2) lies 0.52 eV above the valence-band top.", "The remaining notes are on the crystal's structure and ground state.", "Its volume ends 8% larger than in the measured structure from which it began, which is beyond the usual error."]}, "run_times": {"this_property": ["Our DFT code, r²SCAN single point (28 atoms, 12 k-points): 18 s on 4 vCPUs (Intel Xeon 6975P-C).", "Our DFT code, HSE06 single point with band energies (28 atoms, 12 k-points, bands at 1 k-point): 3.4 min on 32 vCPUs (Intel Xeon).", "Our DFT code, r²SCAN single point with band energies (28 atoms, 45 k-points, bands at 4 k-points): 25 s on 4 vCPUs (AMD EPYC 9R45).", "Our DFT code, r²SCAN DFPT Γ-point phonons, permittivity and Born charges with their ground state (28 atoms, 24 k-points, further k-points of its own for the field's response): 8 s on one H100 GPU.", "Our DFT code, r²SCAN DFPT Γ-point phonons with their ground state (28 atoms, 84 k-points): 4.1 min on 16 vCPUs (AMD EPYC).", "pydefect, finite-size charge corrections, 27 runs: 2 to 3 s each on 4 vCPUs, summing to 68 s.", "Its runs, timed or not, include those on the perfect crystal, and any on an element, but not those behind its hull of competing phases."]}}